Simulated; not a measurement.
{"step": "SiH4* + Cl* → SiH3* + HCl*", "covered_by": "Cl*, 14 in the cell, or 9.2 a nm²", "face": "TaSi₂(10-12)", "about": "Part of a network of reactions for the thermal atomic layer deposition of TaSi2 on itself. The slab was cut from the crystal at rev-vdW-DF2's lattice (a = 4.800, c = 6.586 Å), and is 7.6 Å thick, with its lowest 52% of atoms held and Si outermost. In rev-vdW-DF2 it had the lowest surface energy of 24 endings of 6 low-index faces that aren't polar, each in its smallest cell, at chemical potentials midway between those of the film's equilibria with its two neighbouring solids. In rev-vdW-DF2's tests of this slab with Cl, CO and an adatom, a finer k-mesh than the energies' moved an energy of adsorption by up to 0.009 eV (0.6%), a wider cell (where the site was the same) by 0.01 eV (0.7%), and more held layers by 0.06 eV (3.8%), where the percentages are of those energies' mean size.", "method": "Plane-wave PAW DFT in our DFT code. rev-vdW-DF2 made the structures and vibrations, from starts that learned potentials proposed, and r²SCAN+rVV10, optB88-vdW and RPBE are single points on those structures. optB88-vdW is close kin to rev-vdW-DF2, so their agreement shows little. RPBE has no dispersion, so it binds large fragments too weakly, to the slab and to each other. A star marks what is adsorbed. Energies are electronic, with no zero-point energy unless they say so. PET-MAD ran with D3 dispersion. The slab is Ta27Si60, with its lowest 45 atoms held, in a cell of 1.53 nm² by 25 Å, with a dipole correction. Its k-mesh is 2×2 shifted for structures and 3×3 shifted for energies, which are extrapolated from a Gaussian smearing of 0.2 eV. Each energy had a search for lower electronic states. rev-vdW-DF2's also tested for a magnet, and the other methods have spin only where it found one. In a bond or a structure the slab's atoms are marked (s) and the layer's (l), and z is from the slab's highest atom under the layer alone. Atoms count as bonded within 1.22 times the sum of their covalent radii plus 0.1 Å, and hollows of different stacking aren't told apart. Wavenumbers are with the slab held still, so by the reduced mass the stretch of a bond to one of its atoms is too low, by up to about half where that atom is much the lighter. The layer is held still too, so the stretch of a heavy atom's bond to one of its light atoms can be several times too low. The layer's copies are spectators, and whatever the equation names is added to them. Every structure has that same count, which stay whole on the slab but are arranged anew, and its energy is taken against the layer alone, as its own search arranged it, which needn't be the lowest way. What is added can squeeze the spectators into the rest of a small cell, which can cost more than on a wide face at this coverage. Only a metal atom that is added, bare or in a complex, may bond to spectators, and not if one of its ligands is their like. Any other bond to one counts as another species, and so as another step. Whether such a layer would form, or last at a process's temperature, isn't tested here. Each reactant and product is at its lowest found, in a cell of its own with the whole layer. But SiH4* was sought by landing the free molecule, so a lower form may lie behind a barrier. A path may pass through such a form, and the values still count from the given one.", "the_layer_alone_in_rev-vdW-DF2": {"copies_by_their_bonds": {"Cl to 1 Si and 1 Ta": 8, "Cl to 1 Si": 6}, "it_rebuilds_the_face": "It moves atoms of the slab by up to about 1.4 Å."}, "search": "The learned potential PET-MAD began 36 scans and 80 guesses with the bonds half made, tried tops in 144 further arrangements of the spectators, and refined the lowest. DFT tried 1 of its lowest paths, and a lower one may exist. Moves between sites, of the spectators too, are taken to be faster than the step.", "known_errors": ["Against 15 barriers of small molecules on Ru, Rh, Ir and NiAl, derived from measurements (three are those of functionals that match molecular beams, one of them RPBE), the mean absolute error was 0.41 eV (46% of the mean size) in rev-vdW-DF2, 0.50 (55%) in r²SCAN+rVV10, 0.35 (39%) in optB88-vdW and 0.16 (18%) in RPBE. On average rev-vdW-DF2 put the 7 from the gas 0.56 eV (77%) too low, the 5 splittings on the surface 0.29 eV (31%) too low and the 3 recombinations 0.28 eV (22%) too high. In rev-vdW-DF2, 29 differences between them of over 0.2 eV (0.87 on average) were 58% off, and 86% had the right sign. So rev-vdW-DF2 missed our pass mark (0.2 eV and 25%, with differences under 50% off and 85% right in sign). RPBE met it. Trends between faces are barely tested. No measured case had a halogen, a precursor or a large ligand, or was on Mo or a silicide.", "That check is of clean faces. Among spectators only two values were checked, water's binding among O on Ru and CO's barrier to burning among O on Rh (with 0.44 of a layer, against the measured 0.5), and the mean absolute error was 0.18 eV (20% of the mean size) in rev-vdW-DF2, 0.33 (37%) in r²SCAN+rVV10, 0.18 (21%) in optB88-vdW and 0.27 (30%) in RPBE. These are too few for a pass.", "A lower arrangement may exist. A fragment that is no step's reactant has seldom had such a start.", "Of 161 random states and tops on covered faces, a search twice as long from another seed found one lower by over 0.1 eV for 29 (18%), by 1.12 eV at most, and only a higher one for 25. It found one for 1 of the 2 that had none.", "In 14 random cases with no spin in the narrower cells, VASP's r²SCAN+rVV10 gave the saddles' heights over their two ends within 0.008 eV of this program's on average (1.0% of their mean size), and 0.04 eV at worst."], "outcome": "On the lowest proposed path DFT couldn't converge this step's saddle, so the barrier is only an estimate, which may be too high or too low. The top is no stationary point: DFT relaxed it with its reacting coordinates held where PET-MAD's path was highest, and with springs on any other bond within the adsorbate that was about to part. ", "reaction_energy_eV": {"covered": {"rev-vdW-DF2": 0.78, "r²SCAN+rVV10": 0.67, "optB88-vdW": 0.99, "RPBE": 1.07, "range": "0.40 eV, 46% of their mean size (0.32 eV without RPBE)", "signs": "agree"}, "clean": {"rev-vdW-DF2": 1.03, "r²SCAN+rVV10": 1.15, "optB88-vdW": 0.91, "RPBE": 0.74}}, "in_rev-vdW-DF2": {"apart": {"SiH4*": "it lies clear of the slab", "Cl*": "Cl to 1 Si and 1 Ta", "HCl*": "it lies clear of the slab", "SiH3*": "Si to 1 Si and 1 Ta; H to 1 Ta"}, "at_the_top": {"bonds_to_the_slab_Å": {"Si1–Ta(s)": [2.57, 2.66], "Si1–Si(s)": [2.58, 2.62], "H3–Si(s)": [1.62], "H4–Ta(s)": [1.86], "Cl6–Si(s)": [2.49]}, "own_bonds_Å": {"Si1–H2": 1.49, "Si1–H3": 1.69, "Si1–H4": 1.77, "H5–Cl6": 1.47}, "bader_charge_e": -0.91, "bader_charges_e": {"Si1": 1.06, "H2": -0.56, "H3": -0.71, "H4": -0.48, "H5": 0.16, "Cl6": -0.38}, "work_function_eV": {"the_layer_alone": 5.46, "with_it": 5.38}, "wavenumbers_cm-1": "627i 93 133 193 243 279 299 441 520 638 659 706 954 1097 1273 1477 1564 2158", "to_the_nearest_spectators_Å": ["H3–Cl(l) 2.61", "H3–Cl(l) 2.66", "Cl6–Cl(l) 3.18"]}}, "notes": ["SiH4* is bound differently on the clean face (Si to 1 Si and 2 Ta; H to 1 Ta (×2)), so the two faces' values are of unlike states.", "The clean face's top is no saddle."], "doubts": ["Some of these results are doubtful; see the notes after them."], "notes_on_the_results": {"doubts": ["SiH4*, with the layer, moves an atom of the slab by about 1.41 Å, so it doesn't simply lie on the face as that was cut.", "In rev-vdW-DF2 1 of 6 starts of SiH4* didn't stay as they were. The lowest of those became SiH3* + H*, 0.95 eV above the given state, which may be short-lived.", "In rev-vdW-DF2 2 of 4 starts of SiH4* on the clean face didn't stay as they were. The lowest of those became SiH3* + H*, 0.23 eV above the given state, which may be short-lived.", "Cl*, with the layer, moves an atom of the slab by about 1.52 Å, so it doesn't simply lie on the face as that was cut.", "In rev-vdW-DF2 2 of 5 starts of Cl* didn't stay as they were. The lowest of those moved an atom of the surface by 2.3 Å, 0.40 eV below the given state, which may be short-lived.", "HCl*, with the layer, moves an atom of the slab by about 1.41 Å, so it doesn't simply lie on the face as that was cut.", "SiH3*, with the layer, moves an atom of the slab by about 1.43 Å, so it doesn't simply lie on the face as that was cut.", "The top, with the layer, moves an atom of the slab by about 1.46 Å, so it doesn't simply lie on the face as that was cut.", "The layer itself may not last. In rev-vdW-DF2 a structure of it in which one of the slab's atoms left its site lay 0.32 eV lower, and was set aside."]}, "run_times": ["a search for a fragment's layers with the learned potential PET-MAD (108 atoms): 3,490 s on 16 vCPUs (AMD EPYC).", "anneals by molecular dynamics, and relaxations with a learned potential, and not DFT (101 atoms): 125 s on one shared H100.", "relaxations with a learned potential, and not DFT (101 atoms): 1 s on one shared H100.", "rev-vdW-DF2 relaxation of a slab in our DFT code, 5 runs (101 atoms): 120 to 238 s each on 16 vCPUs (AMD EPYC, Intel Xeon).", "rev-vdW-DF2 single point on a slab in our DFT code, with a search for lower electronic states, 3 runs (101 to 107 atoms): 53 to 414 s each on 16 vCPUs (AMD EPYC).", "a search for a fragment's poses with the learned potential PET-MAD (92 atoms): 251 s on 16 vCPUs (AMD EPYC).", "a search for a step's saddles with the learned potential PET-MAD, 2 runs (93 to 107 atoms): 2,750 to 3,621 s each on 16 vCPUs (AMD EPYC).", "a search for a fragment's poses among spectators with the learned potential PET-MAD (106 atoms): 1,608 s on 16 vCPUs (AMD EPYC).", "rev-vdW-DF2 search for a saddle and its ends in our DFT code, with the learned potential PET-MAD choosing the steps (107 atoms): 2,339 s on 16 vCPUs (AMD EPYC).", "r²SCAN+rVV10 single point on a slab in our DFT code, with a search for lower electronic states, 2 runs (101 to 107 atoms): 291 to 448 s each on 16 vCPUs (AMD EPYC, Intel Xeon).", "optB88-vdW single point on a slab in our DFT code, with a search for lower electronic states, 2 runs (101 to 107 atoms): 70 to 100 s each on 16 vCPUs (AMD EPYC).", "RPBE single point on a slab in our DFT code, with a search for lower electronic states, 2 runs (101 to 107 atoms): 56 to 132 s each on 16 vCPUs (AMD EPYC, Intel Xeon).", "rev-vdW-DF2 force constants of an adsorbate by finite differences in our DFT code (107 atoms): 675 s on 16 vCPUs (AMD EPYC)."]}